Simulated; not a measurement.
{"formula": "VMoF6", "space_group": "Fm-3m", "property": "infrared spectrum", "method": {"name": "r²SCAN+U (U = 1 eV on V and 2.7 eV on Mo), from the harmonic vibrations at Γ and the Born charges, with those charges from Berry phases, and with the electronic permittivity in HSE06", "program": "dft", "known_error": "In our tests of r²SCAN on 200 measured infrared and Raman lines of 41 crystals, half of the frequencies were within 1.6% and nine in ten within 7%, soft ones worst, but no intensity was compared with a measurement; none of those tests was on a magnet."}, "notes": ["In our tests HSE06's electronic permittivity was 5% below the measured one in MnO, and 7 to 25% below PBEsol+U's in four oxides.", "By symmetry, the optical modes are A1g + Eg + T2g, seen in Raman spectra alone; 3T1u, seen in infrared spectra alone; and T1g + T2u, seen in neither.", "Only a few kinds of bond are examined in naming a mode's motion, so it may also stretch others.", "The magnetic order has less symmetry than the atoms, and the modes are averaged over its domains, so any splitting that it causes is left out.", "The lines are at their harmonic, transverse frequencies, and a negative one is imaginary. Stability away from Γ wasn't calculated. Intensities are areas, averaged over directions and for a mole of the formula as it's written. A relative one has the largest as 100, and is null where symmetry forbids the line. Only the main shares of the kinetic energy are given.", "The remaining notes are on the crystal's structure and ground state.", "The gap in r²SCAN+U may be too narrow, but a U on Mo or W can also open a gap in a crystal that is really a metal.", "r²SCAN+U can choose the wrong magnetic order, or give one to a crystal that really has none."], "caution": "Some of these results are doubtful; see the notes after them.", "structure": {"cell": {"a": 7.98}, "sites": [["V", "4a", 0, 0, 0], ["Mo", "4b", 0.5, 0.5, 0.5], ["F", "24e", 0.2424, 0, 0]], "relaxed_in": "r²SCAN+U (U = 1 eV on V and 2.7 eV on Mo)", "starting_structure": "a calculated one, made by putting other elements into a structure from the Materials Project or the Crystallography Open Database and relaxing it with the learned potential PET-OMat"}, "values": {"infrared_active_lines": 3, "strongest_line_cm-1": null, "as_calculated_for_the_unstable_structure": {"strongest_line_cm-1": 518, "its_intensity_km_per_mol": 3496, "total_intensity_km_per_mol": 3842, "highest_polar_longitudinal_frequency_cm-1": 688, "lines": [{"frequency_cm-1": -57, "symmetry": "T1g", "relative_intensity": null, "raman_active": false, "kinetic_energy": "F 100%"}, {"frequency_cm-1": 179, "symmetry": "T2u", "relative_intensity": null, "raman_active": false, "kinetic_energy": "F 100%"}, {"frequency_cm-1": 223, "symmetry": "T2g", "relative_intensity": null, "raman_active": true, "kinetic_energy": "F 100%"}, {"frequency_cm-1": 230, "symmetry": "T1u", "relative_intensity": 10, "raman_active": false, "kinetic_energy": "F 72%, Mo 24%"}, {"frequency_cm-1": 355, "symmetry": "T1u", "relative_intensity": 0, "raman_active": false, "kinetic_energy": "V 61%, Mo 34%"}, {"frequency_cm-1": 466, "symmetry": "Eg", "relative_intensity": null, "raman_active": true, "kinetic_energy": "F 100%", "motion": "stretches Mo–F and V–F"}, {"frequency_cm-1": 518, "symmetry": "T1u", "relative_intensity": 100, "raman_active": false, "kinetic_energy": "F 79%, V 15%", "motion": "stretches V–F and Mo–F"}, {"frequency_cm-1": 674, "symmetry": "A1g", "relative_intensity": null, "raman_active": true, "kinetic_energy": "F 100%", "motion": "stretches Mo–F and V–F"}]}}, "ground_state": {"method": "r²SCAN+U", "program": "dft", "energy_above_hull_meV_per_atom": 27, "magnetic_order": "ferrimagnetic"}, "notes_on_the_results": {"notes": ["No line or strength counts as a value, since the structure is unstable.", "The Born charges, as means over directions and each element's atoms, are 3.93 for V, 3.68 for Mo and −1.27 for F. A line's dipole needn't follow from the mean Born charges, since their principal values run from −2.78 to −0.51 for F. A flat surface's strongest phonon polariton, at which the permittivity is −1, lies at 641 cm⁻¹.", "An imaginary frequency means that in r²SCAN+U the crystal would distort along that vibration. Moving the atoms along the vibration at 57i cm⁻¹ would lower the space group to I4/m, R-3 or C2/m, or further, depending on how its components are combined.", "The remaining notes are on the crystal's structure and ground state.", "The crystal lies 27 meV per atom above another structure of this formula, one built by analogy with a form of CrMoF₆, in space group R-3."]}, "run_times": {"this_property": ["r²SCAN+U finite-difference Γ-point phonons with their ground state (8 atoms, 5×5×5 k-mesh, spin-polarised): 2.0 min on 16 vCPUs (Intel Xeon).", "r²SCAN+U single point with Berry-phase polarisation, 7 runs (8 atoms, 5×5×5 k-mesh, spin-polarised): 9 to 55 s each on 4 vCPUs (Intel Xeon), summing to 3.8 min.", "HSE06 single point (8 atoms, 50 k-points, spin-polarised): 34 s on 16 vCPUs (Intel Xeon).", "HSE06 DFPT permittivity and Born charges with their ground state (8 atoms, 50 k-points, further k-points of its own for the field's response, spin-polarised): 3.3 min on 16 vCPUs (Intel Xeon).", "Together these used 1.8 vCPU-hours."]}}